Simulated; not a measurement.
{"formula": "LaTi2Al20", "space_group": "Fd-3m", "property": "the elastic constants, and the bulk, shear and Young's moduli, in a hybrid", "method": {"name": "small strains in a hybrid, starting from the crystal as relaxed in PBE0", "program": "dft", "run_in": "PBE0", "as_run": ["The DFT code strained the relaxed crystal in PBE0. Its stresses are corrected for a coarse k-mesh by runs of r²SCAN. r²SCAN has next to no gap there, so a second coarse mesh checks that correction. With unscreened exchange a metal's shear constants may be further off."], "in_general": "The crystal is strained slightly along each independent direction, in the hybrid that relaxed it and its own magnetic order. Each cell's atoms are relaxed on a coarse k-mesh, and r²SCAN's change of stress on a fine one corrects for that, except in a magnetic or correlated insulator, or where a strain nearly closes r²SCAN's gap. The moduli are Hill's means at 0 K. The DFT code relaxes the crystal and each strained cell's atoms, and gives the stresses. Our own scripts combine them and fit the constants.", "caveats": ["Those differ slightly, which adds to the error of any difference between the runs, and can by itself fail a check."]}, "caution": "Some of these results are doubtful; see the notes after them.", "values": {"bulk_modulus_in_GPa": 92, "shear_modulus_in_GPa": 80, "Young's_modulus_in_GPa": 186}, "structure": {"origin_choice": 2, "cell": {"a": 14.667}, "sites": [["La", "8a", 0.125, 0.125, 0.125], ["Ti", "16d", 0.5, 0.5, 0.5], ["Al", "16c", 0, 0, 0], ["Al", "48f", 0.4881, 0.125, 0.125], ["Al", "96g", 0.0592, 0.0592, 0.3255]], "relaxed_in": "PBE0", "starting_structure": "a measured one from the Crystallography Open Database"}, "notes_on_the_results": {"notes": ["The DFT code strained the relaxed crystal in PBE0. Its stresses are corrected for a coarse k-mesh by runs of r²SCAN. r²SCAN has next to no gap there, so a second coarse mesh checks that correction. With unscreened exchange a metal's shear constants may be further off.", "Elastic constants in GPa (atoms relaxed under strains of about 2%): C₁₁ = 196, C₁₂ = 40.7, C₄₄ = 81.1.", "A polycrystal, by Hill's mean: bulk modulus 92.4 GPa, shear modulus 79.7 GPa, Young's modulus 186 GPa, Poisson's ratio 0.17.", "With 16 k-points on the coarse mesh in place of 8, the bulk and shear moduli are 91.6 and 64.1 GPa, and single strains' stiffnesses move by up to 32%.", "Held at PBE0's lattice and not its own, and with its atoms relaxed, r²SCAN gives a bulk modulus of 91.4 GPa and a shear modulus of 67.5 GPa."], "on_the_method": {"caveats": ["With 16 k-points on the coarse mesh in place of 8, the bulk and shear moduli are 91.6 and 64.1 GPa, and single strains' stiffnesses move by up to 32%."]}}, "run_times": {"this_calculation": ["r²SCAN relaxation in a fixed cell for the elastic constants, 3 runs (46 atoms, 6×6×6 k-mesh): from 42 s (3 steps) to 4.4 min (5 steps) on 16 vCPUs (Intel Xeon), summing to 9.4 min.", "PBE0 relaxation in a fixed cell for the elastic constants, 2 runs (46 atoms, 2×2×2 k-mesh, 5 steps): 15 to 17 min each on 16 vCPUs (Intel Xeon).", "r²SCAN single point for the elastic constants, 4 runs (46 atoms): from 11 s (2×2×2 k-mesh) to 13 s (16 k-points) on 4 vCPUs (AMD EPYC), summing to 48 s.", "r²SCAN single point for the elastic constants, 2 runs (46 atoms, 6×6×6 k-mesh): 23 to 47 s each on 16 vCPUs.", "PBE0 single point for the elastic constants, 2 runs (46 atoms, 16 k-points): 4.7 to 6.9 min each on 32 vCPUs (AMD EPYC).", "Together these used 18 vCPU-hours."]}}